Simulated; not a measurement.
{"formula": "InSiTe3", "space_group": "C2/m", "property": "point defect", "of": {"defect": "N on Te's site", "site": ["Te", "8j", 0.2449, 0.1696, 0.7413]}, "method": {"name": "HSE06 supercell at one k-point, with the atoms held where r²SCAN+rVV10 left them after a search in PBEsol, and corrected for its size", "program": "VASP 6.6.1, with our DFT code for the band gap and the permittivities, and pydefect 0.10.1 for the correction"}, "notes": ["Charges from +1 to −1 were calculated, in a supercell of 50 atoms whose images lie 11.9 Å apart. There, at one mean-value k-point, away from Γ, VASP relaxed eleven defect structures with PBEsol, and then, with r²SCAN+rVV10, the best at each charge that the defect held. A relaxation stops, often at its first step in the second functional, once it is predicted to gain under 4 meV more in the first or 8 meV in the second, and that gain is counted. One that runs out of steps may have up to 50 meV left. The size correction (after Kumagai and Oba) uses a static permittivity of 8 to 20 by axis. Of two sites it is on the one that is lowest at a charge of −1, by 0.02 eV in PBEsol. Its other charges were started only there, and on another site its levels may differ.", "Only the nearest neighbours are listed, so longer bonds may be left out.", "The remaining notes are on the crystal's structure and ground state.", "Without spin–orbit coupling, a narrow gap in r²SCAN+rVV10 of a compound of Sb, Te, Hg or Tl can be too wide as well as too narrow.", "With spin–orbit coupling a gap in r²SCAN+rVV10 is usually too narrow, so it needn't be nearer the real one than the gap without."], "values": {"host_band_gap_eV": 1.1, "stable_charges": [1, -1], "transition_levels": [{"charges": "+1/-1", "above_valence_band_eV": 0.79, "below_conduction_band_eV": 0.3}]}, "structure": {"cell": {"a": 7.067, "b": 12.245, "c": 7.675, "beta": 107.58}, "sites": [["In", "4g", 0, 0.1669, 0], ["Si", "4i", 0.4477, 0, 0.8418], ["Te", "4i", 0.2461, 0, 0.2591], ["Te", "8j", 0.2449, 0.1696, 0.7413]], "relaxed_in": "r²SCAN+rVV10", "starting_structure": "a calculated one from the Alexandria database"}, "ground_state": {"method": "r²SCAN+rVV10", "program": "our DFT code", "energy_above_hull_meV_per_atom": 0, "magnetic_order": "none"}, "notes_on_the_results": {"notes": ["VASP then ran HSE06 on three of the defect's structures and on the perfect cell, with the atoms held. Those are the states that were stable in r²SCAN or might become so, and the hybrid hasn't tested any other charge. The valence-band top is the perfect cell's highest level, moved by r²SCAN's step from its k-point to the true top, and the gap of 1.1 eV is HSE06's by our DFT code. These values leave out spin–orbit coupling, which narrows the ground state's gap by 0.14 eV.", "As the Fermi level rises through the gap, the defect's charge goes from +1 to −1. (+1/−1) lies 0.79 eV above the valence-band top and 0.30 eV below the conduction-band bottom. It takes more than one electron at once (negative U), and there the charge 0 lies 0.28 eV higher by a hydrogen-like estimate.", "Counting from the valence-band top, the study from r²SCAN+rVV10's energies, in the same gap, has (+1/−1) at 0.65 eV.", "At a charge of −1, it has 1 Si at 1.70 Å and 2 In at 2.23 Å, where Te had 1 Si at 2.51 Å and 2 In at 3.00 Å, and lies 0.8 Å off the site. At a charge of +1, it has 2 Si at 1.64 to 1.68 Å, where Te had 1 Si at 2.51 Å and 2 In at 3.00 Å (of which 2 In are now 3.63 to 3.69 Å away), and lies 1.8 Å off the site."], "on_the_method": {"known_error": "Only two deep acceptors' levels were checked, which were 0.06 and 0.13 eV deeper than measured."}}, "run_times": {"this_property": ["Our DFT code, r²SCAN single point, 2 runs (10 atoms): 6 s (30 k-points) and 16 s (135 k-points) on 4 vCPUs (AMD EPYC).", "Our DFT code, r²SCAN single point with band energies (10 atoms, 80 k-points, bands at 131 k-points): 10 s on 16 vCPUs (AMD EPYC).", "Our DFT code, r²SCAN single point with band energies, 2 runs (10 atoms, 80 k-points): 12 s (bands at 35 k-points) and 12 s (bands at 30 k-points) on 4 vCPUs (AMD EPYC).", "Our DFT code, HSE06 single point with band energies (10 atoms, 48 k-points, bands at 5 k-points): 2.3 min on 16 vCPUs (AMD EPYC).", "Our DFT code, r²SCAN single point with band energies (10 atoms, 4×4×4 k-mesh, bands at 4 k-points): 12 s on 4 vCPUs (AMD EPYC).", "Our DFT code, r²SCAN DFPT Γ-point phonons, permittivity and Born charges with their ground state (10 atoms, 80 k-points, 7×7×7 k-mesh for the density and further k-points of its own for the field's response): 2.3 min on 16 vCPUs (AMD EPYC).", "pydefect, finite-size charge corrections, 12 runs: 2 to 3 s each on 4 vCPUs (AMD EPYC), summing to 27 s.", "Its runs, timed or not, include those on the perfect crystal, and the semilocal search for the defect's structures."]}}